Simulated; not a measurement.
{"formula": "Ir2VSi", "space_group": "P4/mmm", "property": "magnetic moments under pressure", "method": {"name": "r²SCAN, from cells of slightly less and more volume with the shape and atoms relaxed, at 0 K", "program": "dft", "known_error": "In our tests of r²SCAN on three strongly magnetic metals, the net moment's fall with pressure was within 12% of the measured one in two of them, but three times too small in YFe₂, and in 29 crystals whose d ln m/d ln V was 1 or more, another meta-GGA found no magnetic order in half, and typically differed by a factor of two in the rest."}, "notes": ["The values leave out spin–orbit coupling.", "The remaining notes are on the crystal's structure and ground state.", "r²SCAN can give a metal moments that are too large, or that the real one lacks, and can choose the wrong order."], "caution": "The crystal's structure or ground state is in some doubt; see the notes after the results.", "structure": {"cell": {"a": 2.814, "c": 6.806}, "sites": [["Ir", "2g", 0, 0, 0.2823], ["V", "1c", 0.5, 0.5, 0], ["Si", "1d", 0.5, 0.5, 0.5]], "relaxed_in": "r²SCAN", "starting_structure": "a calculated one from the Alexandria database"}, "values": {"log_moment_slope_with_log_volume": 2.63, "hydrostatic_bulk_modulus_GPa": 256}, "ground_state": {"method": "r²SCAN", "program": "dft", "energy_above_hull_meV_per_atom": 74, "magnetic_order": "antiferromagnetic"}, "notes_on_the_results": {"notes": ["With 2% less and more volume (steps of 0.02 in ln V), and the shape and atoms relaxed, in the same magnetic order, the pressure changes by +5.36 and −4.90 GPa, which is a bulk modulus of 256 GPa. Each 1% of volume changes a by 0.33% and c by 0.35%.", "The integral of the spin density's size, which is 0.42 μB per atom, changes by −5.51% when squeezed and by +5.00% when stretched, so d ln m/d ln V is 2.63.", "The remaining notes are on the crystal's structure and ground state.", "In its magnetic order, a distortion strains the crystal by up to 0.2%, which is averaged out in the structure that is given."]}, "run_times": {"this_property": ["r²SCAN relaxation in a fixed cell, 6 runs (8 atoms, 840 k-points, spin-polarised): from 22 s (2 steps) to 46 s (3 steps) on 16 vCPUs, summing to 3.2 min."]}}